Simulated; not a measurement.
{"formula": "Sr2CuO3", "space_group": "Immm", "property": "core-level shift in X-ray photoemission", "of": {"line": "O 1s", "reference": "IrO₂, in space group 136"}, "method": {"name": "r²SCAN without spin–orbit coupling, with a core electron taken out of one atom in a supercell of 72 atoms, and the valence electrons relaxed (ΔSCF). Our own script subtracts the reference crystal's result", "program": "VASP 6.6.1, with our DFT code and pydefect 0.10.1 for a charged supercell's images", "known_error": "Our only tests on magnets were ten lines of Fe, Co, Ni, NiO, Co₃Sn₂S₂, CuBi₂O₄ and VN (to which r²SCAN gives moments), of which divalent Cu's lay 1.5 eV below the measured one, and the others from 0.7 below to 0.4 above, while in ionic oxides without moments most lines were about 1 eV too high."}, "notes": ["The spins were started in the crystal's antiferromagnetic order. The reference, IrO₂, is calculated with no moments allowed, so any shift includes what the moments themselves do.", "The hole leaves the supercell charged. The screening part includes a correction of +0.34 eV for its periodic images, with the electrons' permittivity of 3.9 to 10.6 that our DFT code gives in PBEsol+U.", "Counted from the valence band's top, as the known error's measurements of such crystals are too, a shift tells as much of that top as of the atom's charge. Counted from the Fermi level, as most spectra are, the line would lie higher by up to that top's real distance from the conduction band. The top is r²SCAN's, whose error differs between kinds of state, so a small shift between two crystals with unlike tops may be the functional's.", "The sites of O are numbered as the structure lists them, and a value without a site is the mean over its atoms.", "A positive shift is a higher binding energy than the reference's. The initial-state part is from the level's depth in the ground state, and the screening part is positive where the hole is screened less well than in the reference. Satellites, vibrations and surfaces are left out.", "The level's depth is from the crystal's own cell, and the screening part from two runs of the supercell with the same settings, with the hole and without. There the hole's atom is a species of its own, and the others may have softer PAW files.", "The reference was calculated at its measured structure.", "The remaining notes are on the crystal's structure and ground state.", "r²SCAN can choose the wrong magnetic order, or give one to a crystal that really has none."], "caution": "The crystal's structure or ground state is in some doubt; see the notes after the results.", "structure": {"cell": {"a": 3.51, "b": 3.915, "c": 12.64}, "sites": [["Sr", "4i", 0, 0, 0.3528], ["Cu", "2a", 0, 0, 0], ["O", "2d", 0.5, 0, 0.5], ["O", "4i", 0, 0, 0.1544]], "relaxed_in": "r²SCAN", "starting_structure": "a measured one from the Crystallography Open Database"}, "values": {"binding_energy_from_the_valence_band_top_eV": 528.46, "binding_energy_shift_eV": -1.54, "initial_state_part_eV": -2.5, "screening_part_eV": 0.96, "binding_energy_from_the_valence_band_top_by_site_eV": {"O1": 528.64, "O2": 528.37}, "binding_energy_shift_by_site_eV": {"O1": -1.36, "O2": -1.63}, "initial_state_part_by_site_eV": {"O1": -2.27, "O2": -2.62}, "screening_part_by_site_eV": {"O1": 0.9, "O2": 0.99}, "counted_from": "the valence band's top", "reference_counted_from": "the Fermi level"}, "ground_state": {"method": "r²SCAN", "program": "our DFT code", "energy_above_hull_meV_per_atom": 0, "magnetic_order": "antiferromagnetic"}, "notes_on_the_results": {"notes": ["The remaining notes are on the crystal's structure and ground state.", "Without a U, the gap in r²SCAN of a compound with moments on an open d shell can be several times too narrow."]}, "run_times": {"this_property": ["Our DFT code, PBEsol+U DFPT permittivity and Born charges with their ground state (12 atoms, 108 k-points, 160-point k-mesh for the field's response in a reduced basis, 1,440-point k-mesh for the sum of the electric susceptibility, spin-polarised): 4.3 min on 16 vCPUs (AMD EPYC).", "pydefect, image-charge correction: 2 s on 4 vCPUs (AMD EPYC).", "Its runs, timed or not, include those on its reference."]}}